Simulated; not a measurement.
{"material": "amorphous Zr₅₄Al₄₆ oxide", "family": "optical oxide films and glasses", "design": {"base": "Al", "second": "Zr", "second_percent": 54, "third": null, "third_percent": 0, "fourth": null, "fourth_percent": 0}, "nominal_atomic_percent": {"Al": 16.61, "O": 63.9, "Zr": 19.49}, "method": "One cell of this glass, which learned potentials quenched from the melt and DFT then relaxed. One cell's values scatter about the glass's. Springs kept the hot anions from pairing. So fast a quench leaves more disorder than a real glass has, and the composition may really crystallise or unmix. VASP then calculated the cells in r²SCAN+rVV10 at one k-point, without spin. A cell counts as relaxed if no force is over 0.15 eV/Å. A learned potential proposes how the ions follow a strain or a field, and directions in which it slides are pinned. That can leave one cell's modulus a fifth too high. The moduli are Voigt's averages, an upper bound. Neighbours are counted within 1.32 times the cation's usual distance to its three nearest anions, and their means are over the cations. The mean bond length averages each kind of bond's median. The formation energy is from the elements' crystals and molecules, whose runs had their own cutoff and k-meshes, with no correction. The electrons' responses are plain r²SCAN's. The spectrum is of independent electrons on a finer mesh, with the empty bands raised by HSE06's shift. Tauc's line is fitted where α is 30,000 to 200,000 per cm, and no gap is given where it ends well below the cells' lowest transitions. The index is at 633 nm, from ε∞ in a finite field, with that spectrum's dispersion.", "check_against_measurements": {"summary": "Against measurements on dense films and bulk glasses of oxides and oxynitrides, this method's mean error, and its root-mean-square error in a change, were: density 1% low and 5% (45 cases); Young's modulus 18% low and 21% (29 cases); index 1% high and 3% (34 cases); dielectric constant κ 3% low and 37% (76 cases); Tauc gap 13% low and 23% (31 cases, and 1 with no value). Over amorphous materials of all sorts, they were 1% high and 2% for 50 bond lengths, and 1% high and 13% for 53 coordination numbers. No formation energy or thermal conductivity was compared.", "properties": {"density": {"bar": "met", "least_change_taken_as_resolved": "12%"}, "Young's modulus": {"bar": "missed, with an error in a change of 21% (23% among films), against a bar of 11% and 64% for predicting no change", "least_change_taken_as_resolved": "26%"}, "refractive index": {"bar": "missed, with an error in a change of 4.1% among films, against a bar of 3.5% and 19% for predicting no change", "least_change_taken_as_resolved": "7%"}, "dielectric constant κ": {"bar": "missed, with an error in a change of 37% (45% among films), against a bar of 15% and 90% for predicting no change", "least_change_taken_as_resolved": "57%"}, "Tauc gap": {"bar": "missed, with an error in a change of 23%, against a bar of 9% and 39% for predicting no change", "least_change_taken_as_resolved": "26%"}, "mean bond length": {"bar": "missed, with an error in a change of 2.7% among films, against a bar of 2% and 22% for predicting no change", "least_change_taken_as_resolved": "4%"}, "mean coordination number": {"bar": "missed, with an error in a change of 13% (15% among films), against a bar of 10% and 69% for predicting no change", "least_change_taken_as_resolved": "17%"}}}, "known_limit": "In the comparison with measurements, five of nine films with much La or Zr had a calculated κ of 1.6 to 1.8 times the measured one, though two of LaLuO₃ had a third too little. So a rise in κ that comes from adding either may not be real.", "atoms_in_the_cell": {"Al": 16, "O": 62, "Zr": 19}, "density_g_per_cm3": 4.54, "youngs_modulus_gpa": 139.185, "mean_coordination": 5.6, "mean_bond_length_angstrom": 2.003, "formation_energy_ev_per_atom": -3.47, "bulk_modulus_gpa": 138.913, "shear_modulus_gpa": 52.207, "failures": [], "structure_from_the_learned_potential": {"cubic_cell_side_angstrom": 10.485, "positions_angstrom": {"Al": [[7.936, 8.596, 3.564], [8.053, 8.92, 6.674], [0.829, 6.043, 8.607], [3.1, 5.239, 6.566], [0.52, 3.584, 3.043], [8.488, 3.199, 1.229], [3.945, 7.858, 5.928], [0.554, 8.736, 0.946], [8.534, 2.505, 4.017], [8.801, 7.405, 9.823], [9.385, 5.832, 3.282], [4.939, 8.535, 3.47], [10.157, 10.037, 8.68], [10.304, 5.386, 0.607], [5.411, 5.477, 4.501], [5.68, 2.996, 2.621]], "O": [[7.401, 2.598, 2.63], [4.303, 6.278, 7.274], [4.587, 2.683, 1.218], [4.495, 8.287, 9.913], [9.872, 2.302, 2.663], [1.772, 3.078, 1.885], [0.215, 6.786, 4.137], [3.115, 5.459, 1.92], [6.971, 3.971, 0.542], [4.03, 1.181, 6.366], [2.14, 8.33, 0.232], [1.469, 5.44, 10.163], [8.407, 9.439, 2.118], [4.788, 2.035, 3.893], [8.655, 9.119, 9.357], [0.504, 5.267, 2.363], [6.563, 2.205, 8.428], [4.22, 8.709, 7.45], [4.002, 9.404, 4.826], [10.02, 7.308, 0.659], [1.47, 10.475, 7.946], [2.168, 0.643, 1.579], [1.38, 2.363, 6.728], [4.168, 9.735, 2.27], [1.69, 2.41, 9.801], [7.894, 6.862, 3.158], [0.179, 10.181, 10.401], [5.482, 7.463, 2.098], [3.608, 0.425, 9.385], [7.236, 7.54, 7.451], [6.514, 5.187, 8.412], [5.093, 7.183, 4.726], [6.735, 5.047, 5.511], [8.772, 1.555, 0.434], [10.04, 3.62, 0.359], [8.702, 5.126, 1.702], [3.862, 3.382, 9.294], [2.933, 7.75, 3.018], [0.643, 9.201, 2.583], [2.399, 6.876, 5.643], [9.784, 5.959, 6.397], [6.419, 9.475, 3.975], [1.438, 3.968, 4.531], [8.759, 3.698, 7.183], [6.058, 0.284, 0.505], [7.16, 7.071, 10.301], [5.743, 4.746, 2.925], [9.568, 1.027, 7.91], [3.731, 4.863, 4.761], [7.151, 1.922, 5.154], [9.578, 6.0, 9.079], [1.313, 7.662, 8.059], [9.351, 4.23, 4.241], [1.856, 1.186, 4.452], [3.595, 3.545, 6.832], [7.009, 10.334, 6.69], [8.75, 8.472, 5.113], [4.796, 5.721, 10.421], [1.46, 4.969, 7.34], [9.643, 1.908, 5.382], [1.232, 9.369, 5.203], [9.801, 9.179, 7.122]], "Zr": [[0.34, 7.737, 5.932], [0.478, 1.702, 0.75], [7.913, 10.289, 0.485], [2.126, 6.029, 3.645], [0.563, 0.583, 6.089], [5.526, 7.061, 8.702], [7.94, 1.795, 7.078], [2.797, 4.029, 0.459], [7.857, 5.555, 6.95], [4.138, 0.674, 0.843], [0.011, 3.942, 6.146], [5.829, 3.678, 9.475], [3.183, 2.653, 5.055], [5.589, 0.452, 5.245], [6.784, 5.947, 1.507], [2.801, 9.052, 8.806], [2.88, 1.981, 8.145], [3.745, 7.257, 1.064], [2.265, 9.929, 3.324]]}}, "structure_relaxed_by_dft": {"cubic_cell_side_angstrom": 10.491, "positions_angstrom": {"Al": [[7.936, 8.605, 3.563], [8.058, 8.927, 6.67], [0.816, 6.049, 8.599], [3.107, 5.242, 6.574], [0.533, 3.582, 3.04], [8.494, 3.197, 1.232], [3.945, 7.866, 5.939], [0.559, 8.736, 0.937], [8.533, 2.518, 4.026], [8.801, 7.408, 9.832], [9.397, 5.833, 3.289], [4.93, 8.54, 3.47], [10.169, 10.037, 8.677], [10.311, 5.389, 0.61], [5.417, 5.48, 4.52], [5.68, 3.009, 2.626]], "O": [[7.4, 2.603, 2.636], [4.307, 6.284, 7.282], [4.594, 2.703, 1.22], [4.5, 8.288, 9.922], [9.869, 2.318, 2.665], [1.766, 3.067, 1.873], [0.216, 6.778, 4.14], [3.111, 5.446, 1.924], [6.982, 3.983, 0.554], [4.028, 1.175, 6.363], [2.142, 8.313, 0.236], [1.459, 5.445, 10.157], [8.396, 9.439, 2.108], [4.795, 2.039, 3.895], [8.666, 9.12, 9.37], [0.511, 5.266, 2.361], [6.575, 2.223, 8.438], [4.225, 8.724, 7.454], [3.987, 9.402, 4.831], [10.026, 7.304, 0.653], [1.472, 10.472, 7.936], [2.162, 0.634, 1.57], [1.386, 2.369, 6.725], [4.181, 9.767, 2.292], [1.672, 2.419, 9.788], [7.907, 6.87, 3.157], [0.201, 10.178, 10.392], [5.481, 7.471, 2.099], [3.595, 0.421, 9.4], [7.247, 7.548, 7.453], [6.529, 5.196, 8.433], [5.088, 7.186, 4.73], [6.738, 5.051, 5.538], [8.785, 1.549, 0.445], [10.041, 3.628, 0.351], [8.714, 5.123, 1.716], [3.868, 3.362, 9.307], [2.944, 7.755, 3.006], [0.638, 9.191, 2.579], [2.403, 6.887, 5.649], [9.807, 5.964, 6.41], [6.417, 9.469, 3.987], [1.446, 3.971, 4.528], [8.791, 3.699, 7.192], [6.052, 0.3, 0.498], [7.161, 7.075, 10.321], [5.746, 4.758, 2.938], [9.574, 1.018, 7.907], [3.735, 4.867, 4.775], [7.154, 1.934, 5.166], [9.565, 6.01, 9.064], [1.311, 7.67, 8.068], [9.356, 4.238, 4.256], [1.86, 1.198, 4.447], [3.599, 3.545, 6.842], [7.02, 10.346, 6.69], [8.755, 8.488, 5.109], [4.784, 5.709, 10.418], [1.475, 4.976, 7.345], [9.647, 1.91, 5.378], [1.217, 9.381, 5.191], [9.802, 9.161, 7.135]], "Zr": [[0.341, 7.747, 5.932], [0.475, 1.706, 0.742], [7.902, 10.295, 0.473], [2.13, 6.037, 3.645], [0.566, 0.589, 6.087], [5.537, 7.071, 8.699], [7.945, 1.8, 7.084], [2.793, 4.029, 0.446], [7.881, 5.552, 6.978], [4.134, 0.688, 0.853], [0.027, 3.946, 6.146], [5.83, 3.688, 9.493], [3.192, 2.655, 5.06], [5.588, 0.445, 5.251], [6.798, 5.953, 1.522], [2.804, 9.053, 8.821], [2.88, 1.98, 8.151], [3.749, 7.243, 1.056], [2.258, 9.937, 3.324]]}}, "run_times": ["melt and quench on the learned potential PET-MAD-S 1.6 (with VASP's single points, to correct its pressure), 6 runs (97 atoms): 4,286 to 7,092 s each on 4 vCPUs (AMD EPYC, Intel Xeon).", "r²SCAN+rVV10 relaxation in VASP, 6 runs (97 atoms): 200 to 1,588 s each on 16 vCPUs (AMD EPYC, Intel Xeon).", "r²SCAN response to a field in VASP, 4 runs (97 atoms): 1,080 to 1,929 s each on 16 vCPUs (AMD EPYC).", "r²SCAN+rVV10 force constants in VASP, 4 runs (97 atoms): 284 to 438 s each on 16 vCPUs (AMD EPYC, Intel Xeon).", "r²SCAN+rVV10 elastic constants in VASP, 6 runs (97 atoms): 535 to 1,001 s each on 16 vCPUs (AMD EPYC, Intel Xeon).", "HSE06 levels in VASP, 4 runs (97 atoms): 205 to 283 s each on 16 vCPUs (AMD EPYC).", "r²SCAN optical spectrum in VASP, 4 runs (97 atoms): 472 to 980 s each on 16 vCPUs (AMD EPYC, Intel Xeon)."]}